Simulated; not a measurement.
{"formula": "Ca3Si2O7", "space_group": "Ima2", "property": "shifts of the vibrations at Γ with pressure", "method": {"name": "harmonic modes at Γ, from force constants by perturbation theory in r²SCAN, in cells with 2% less and more volume, with the shape and atoms relaxed", "program": "The DFT code, with our own scripts for the modes and their slopes", "known_error": "In our tests on 14 insulators without moments, half of 62 measured slopes, all under 10 cm⁻¹ per GPa, were met within 0.4, and nine in ten within 1.1."}, "notes": ["A Grüneisen parameter is −d ln ν/d ln V, and a slope is that times the frequency over the bulk modulus, both at zero pressure and 0 K.", "In our tests, two codes' Grüneisen parameters differed by up to 0.15 for lines above 170 cm⁻¹, and mostly by up to 0.4 for those from 90 to 150, and none under 90 was compared. For a line near 90 cm⁻¹ that pressure softens fast, they were −5.9 and −4.4.", "Polar modes are taken at their transverse frequencies.", "The remaining notes are on the crystal's structure and ground state.", "The gap in r²SCAN is typically 20 to 30% too narrow, by our tests."], "structure": {"cell": {"a": 21.97, "b": 5.084, "c": 11.436}, "sites": [["Ca", "4a", 0, 0, 0], ["Ca", "4b", 0.25, 0.0011, 0.2984], ["Ca", "8c", 0.1043, 0.5031, 0.23], ["Ca", "8c", 0.1682, 0.5032, 0.5231], ["Si", "4a", 0, 0, 0.2527], ["Si", "4b", 0.25, 0.5728, 0.1092], ["Si", "8c", 0.1004, 0.0588, 0.4204], ["O", "4b", 0.25, 0.2473, 0.6095], ["O", "4b", 0.25, 0.7078, 0.9779], ["O", "8c", 0.041, 0.1878, 0.3429], ["O", "8c", 0.0419, 0.6788, 0.6716], ["O", "8c", 0.0917, 0.1931, 0.5476], ["O", "8c", 0.0962, 0.7426, 0.4156], ["O", "8c", 0.1589, 0.1983, 0.3584], ["O", "8c", 0.1912, 0.7032, 0.176]], "relaxed_in": "r²SCAN", "starting_structure": "a measured one from the Crystallography Open Database"}, "values": {"highest_mode_slope_cm-1_per_GPa": 5.3, "highest_mode_gruneisen_parameter": 0.46, "least_gruneisen_parameter_of_modes_from_50_cm-1": -1.9, "modes": [{"frequency_cm-1": 86, "symmetry": "B1", "allowed_in": "Raman and infrared", "gruneisen_parameter": -0.9, "slope_cm-1_per_GPa": -0.9, "kinetic_energy_and_motion": "Ca 54%, O 36%"}, {"frequency_cm-1": 92, "symmetry": "B2", "allowed_in": "Raman and infrared", "gruneisen_parameter": 1.2, "slope_cm-1_per_GPa": 1.2, "kinetic_energy_and_motion": "Ca 44%, O 43%"}, {"frequency_cm-1": 95, "symmetry": "A2", "allowed_in": "Raman", "gruneisen_parameter": -1.9, "slope_cm-1_per_GPa": -1.9, "kinetic_energy_and_motion": "Ca 73%, O 23%"}, {"frequency_cm-1": 110, "symmetry": "A2", "allowed_in": "Raman", "gruneisen_parameter": 1.5, "slope_cm-1_per_GPa": 1.8, "kinetic_energy_and_motion": "O 49%, Ca 32%, Si 18%"}, {"frequency_cm-1": 111, "symmetry": "B2", "allowed_in": "Raman and infrared", "gruneisen_parameter": 0.6, "slope_cm-1_per_GPa": 0.7, "kinetic_energy_and_motion": "O 52%, Ca 24%, Si 24%"}, {"frequency_cm-1": 115, "symmetry": "A1", "allowed_in": "Raman and infrared", "gruneisen_parameter": 0.3, "slope_cm-1_per_GPa": 0.4, "kinetic_energy_and_motion": "Ca 47%, O 36%, Si 17%"}, {"frequency_cm-1": 117, "symmetry": "B1", "allowed_in": "Raman and infrared", "gruneisen_parameter": 2.8, "slope_cm-1_per_GPa": 3.6, "kinetic_energy_and_motion": "Ca 68%, O 21%"}, {"frequency_cm-1": 126, "symmetry": "B1", "allowed_in": "Raman and infrared", "gruneisen_parameter": 2.3, "slope_cm-1_per_GPa": 3.1, "kinetic_energy_and_motion": "O 41%, Ca 38%, Si 20%"}, {"frequency_cm-1": 127, "symmetry": "A1", "allowed_in": "Raman and infrared", "gruneisen_parameter": 1.3, "slope_cm-1_per_GPa": 1.8, "kinetic_energy_and_motion": "Ca 41%, O 39%, Si 19%"}, {"frequency_cm-1": 128, "symmetry": "B2", "allowed_in": "Raman and infrared", "gruneisen_parameter": 0.8, "slope_cm-1_per_GPa": 1.2, "kinetic_energy_and_motion": "Ca 53%, O 35%"}, {"frequency_cm-1": 129, "symmetry": "A2", "allowed_in": "Raman", "gruneisen_parameter": 1.1, "slope_cm-1_per_GPa": 1.6, "kinetic_energy_and_motion": "O 51%, Ca 29%, Si 20%"}, {"frequency_cm-1": 142, "symmetry": "B1", "allowed_in": "Raman and infrared", "gruneisen_parameter": 1.6, "slope_cm-1_per_GPa": 2.5, "kinetic_energy_and_motion": "Ca 46%, O 45%"}, {"frequency_cm-1": 144, "symmetry": "B2", "allowed_in": "Raman and infrared", "gruneisen_parameter": 0.9, "slope_cm-1_per_GPa": 1.5, "kinetic_energy_and_motion": "Ca 64%, O 26%"}, {"frequency_cm-1": 147, "symmetry": "A2", "allowed_in": "Raman", "gruneisen_parameter": 1.6, "slope_cm-1_per_GPa": 2.5, "kinetic_energy_and_motion": "Ca 52%, O 33%, Si 16%"}, {"frequency_cm-1": 150, "symmetry": "A1", "allowed_in": "Raman and infrared", "gruneisen_parameter": 1.5, "slope_cm-1_per_GPa": 2.5, "kinetic_energy_and_motion": "Ca 60%, O 31%"}, {"frequency_cm-1": 153, "symmetry": "B2", "allowed_in": "Raman and infrared", "gruneisen_parameter": 3.8, "slope_cm-1_per_GPa": 6.3, "kinetic_energy_and_motion": "Ca 68%, O 24%"}, {"frequency_cm-1": 154, "symmetry": "A1", "allowed_in": "Raman and infrared", "gruneisen_parameter": 0.2, "slope_cm-1_per_GPa": 0.4, "kinetic_energy_and_motion": "O 56%, Ca 28%, Si 16%"}, {"frequency_cm-1": 161, "symmetry": "B1", "allowed_in": "Raman and infrared", "gruneisen_parameter": 0.8, "slope_cm-1_per_GPa": 1.3, "kinetic_energy_and_motion": "Ca 62%, O 27%"}, {"frequency_cm-1": 162, "symmetry": "A2", "allowed_in": "Raman", "gruneisen_parameter": 0.5, "slope_cm-1_per_GPa": 0.8, "kinetic_energy_and_motion": "Ca 58%, O 39%"}, {"frequency_cm-1": 170, "symmetry": "B2", "allowed_in": "Raman and infrared", "gruneisen_parameter": 2.45, "slope_cm-1_per_GPa": 4.6, "kinetic_energy_and_motion": "Ca 50%, O 42%"}, {"frequency_cm-1": 176, "symmetry": "B1", "allowed_in": "Raman and infrared", "gruneisen_parameter": 3.62, "slope_cm-1_per_GPa": 7.0, "kinetic_energy_and_motion": "Ca 56%, O 38%"}, {"frequency_cm-1": 180, "symmetry": "A2", "allowed_in": "Raman", "gruneisen_parameter": 1.26, "slope_cm-1_per_GPa": 2.5, "kinetic_energy_and_motion": "O 55%, Ca 28%, Si 17%"}, {"frequency_cm-1": 180, "symmetry": "B2", "allowed_in": "Raman and infrared", "gruneisen_parameter": 2.51, "slope_cm-1_per_GPa": 5.0, "kinetic_energy_and_motion": "Ca 69%, O 24%"}, {"frequency_cm-1": 181, "symmetry": "B1", "allowed_in": "Raman and infrared", "gruneisen_parameter": 1.32, "slope_cm-1_per_GPa": 2.6, "kinetic_energy_and_motion": "Ca 61%, O 29%"}, {"frequency_cm-1": 185, "symmetry": "A1", "allowed_in": "Raman and infrared", "gruneisen_parameter": 1.7, "slope_cm-1_per_GPa": 3.4, "kinetic_energy_and_motion": "O 47%, Ca 39%"}, {"frequency_cm-1": 190, "symmetry": "B2", "allowed_in": "Raman and infrared", "gruneisen_parameter": 1.11, "slope_cm-1_per_GPa": 2.3, "kinetic_energy_and_motion": "Ca 78%, O 18%"}, {"frequency_cm-1": 193, "symmetry": "B1", "allowed_in": "Raman and infrared", "gruneisen_parameter": 1.4, "slope_cm-1_per_GPa": 3.0, "kinetic_energy_and_motion": "Ca 61%, O 33%"}, {"frequency_cm-1": 198, "symmetry": "A1", "allowed_in": "Raman and infrared", "gruneisen_parameter": 0.67, "slope_cm-1_per_GPa": 1.5, "kinetic_energy_and_motion": "Ca 58%, O 33%"}, {"frequency_cm-1": 199, "symmetry": "A2", "allowed_in": "Raman", "gruneisen_parameter": 1.46, "slope_cm-1_per_GPa": 3.2, "kinetic_energy_and_motion": "O 46%, Ca 40%"}, {"frequency_cm-1": 201, "symmetry": "B1", "allowed_in": "Raman and infrared", "gruneisen_parameter": 1.28, "slope_cm-1_per_GPa": 2.8, "kinetic_energy_and_motion": "O 52%, Ca 28%, Si 20%"}, {"frequency_cm-1": 205, "symmetry": "B2", "allowed_in": "Raman and infrared", "gruneisen_parameter": 1.41, "slope_cm-1_per_GPa": 3.2, "kinetic_energy_and_motion": "Ca 57%, O 32%"}, {"frequency_cm-1": 205, "symmetry": "A1", "allowed_in": "Raman and infrared", "gruneisen_parameter": 1.42, "slope_cm-1_per_GPa": 3.2, "kinetic_energy_and_motion": "O 48%, Ca 39%"}, {"frequency_cm-1": 209, "symmetry": "B1", "allowed_in": "Raman and infrared", "gruneisen_parameter": 1.97, "slope_cm-1_per_GPa": 4.5, "kinetic_energy_and_motion": "Ca 63%, O 35%"}, {"frequency_cm-1": 218, "symmetry": "A1", "allowed_in": "Raman and infrared", "gruneisen_parameter": 1.12, "slope_cm-1_per_GPa": 2.7, "kinetic_energy_and_motion": "Ca 62%, O 30%"}, {"frequency_cm-1": 219, "symmetry": "A2", "allowed_in": "Raman", "gruneisen_parameter": 1.15, "slope_cm-1_per_GPa": 2.8, "kinetic_energy_and_motion": "Ca 66%, O 33%"}, {"frequency_cm-1": 223, "symmetry": "B2", "allowed_in": "Raman and infrared", "gruneisen_parameter": 1.58, "slope_cm-1_per_GPa": 3.9, "kinetic_energy_and_motion": "O 51%, Ca 42%"}, {"frequency_cm-1": 230, "symmetry": "A1", "allowed_in": "Raman and infrared", "gruneisen_parameter": 0.7, "slope_cm-1_per_GPa": 1.8, "kinetic_energy_and_motion": "Ca 75%, O 21%"}, {"frequency_cm-1": 233, "symmetry": "B1", "allowed_in": "Raman and infrared", "gruneisen_parameter": 1.0, "slope_cm-1_per_GPa": 2.6, "kinetic_energy_and_motion": "Ca 61%, O 31%"}, {"frequency_cm-1": 241, "symmetry": "A2", "allowed_in": "Raman", "gruneisen_parameter": 1.07, "slope_cm-1_per_GPa": 2.8, "kinetic_energy_and_motion": "O 58%, Ca 30%"}, {"frequency_cm-1": 241, "symmetry": "B2", "allowed_in": "Raman and infrared", "gruneisen_parameter": 0.78, "slope_cm-1_per_GPa": 2.1, "kinetic_energy_and_motion": "Ca 50%, O 33%, Si 17%"}, {"frequency_cm-1": 244, "symmetry": "A1", "allowed_in": "Raman and infrared", "gruneisen_parameter": 1.17, "slope_cm-1_per_GPa": 3.1, "kinetic_energy_and_motion": "O 50%, Ca 49%"}, {"frequency_cm-1": 244, "symmetry": "A2", "allowed_in": "Raman", "gruneisen_parameter": 1.59, "slope_cm-1_per_GPa": 4.3, "kinetic_energy_and_motion": "O 52%, Ca 40%"}, {"frequency_cm-1": 246, "symmetry": "B2", "allowed_in": "Raman and infrared", "gruneisen_parameter": 1.56, "slope_cm-1_per_GPa": 4.2, "kinetic_energy_and_motion": "Ca 48%, O 41%"}, {"frequency_cm-1": 252, "symmetry": "B1", "allowed_in": "Raman and infrared", "gruneisen_parameter": 1.52, "slope_cm-1_per_GPa": 4.2, "kinetic_energy_and_motion": "O 85%; turns SiO₄ groups"}, {"frequency_cm-1": 253, "symmetry": "A1", "allowed_in": "Raman and infrared", "gruneisen_parameter": 1.69, "slope_cm-1_per_GPa": 4.7, "kinetic_energy_and_motion": "Ca 61%, O 33%"}, {"frequency_cm-1": 253, "symmetry": "B2", "allowed_in": "Raman and infrared", "gruneisen_parameter": 1.72, "slope_cm-1_per_GPa": 4.8, "kinetic_energy_and_motion": "O 64%, Ca 21%"}, {"frequency_cm-1": 254, "symmetry": "A2", "allowed_in": "Raman", "gruneisen_parameter": 1.55, "slope_cm-1_per_GPa": 4.3, "kinetic_energy_and_motion": "O 58%, Ca 38%"}, {"frequency_cm-1": 256, "symmetry": "A2", "allowed_in": "Raman", "gruneisen_parameter": 1.21, "slope_cm-1_per_GPa": 3.4, "kinetic_energy_and_motion": "Ca 70%, O 27%"}, {"frequency_cm-1": 257, "symmetry": "A1", "allowed_in": "Raman and infrared", "gruneisen_parameter": 2.04, "slope_cm-1_per_GPa": 5.7, "kinetic_energy_and_motion": "O 51%, Ca 45%"}, {"frequency_cm-1": 264, "symmetry": "A2", "allowed_in": "Raman", "gruneisen_parameter": 1.54, "slope_cm-1_per_GPa": 4.5, "kinetic_energy_and_motion": "Ca 53%, O 38%"}, {"frequency_cm-1": 269, "symmetry": "B1", "allowed_in": "Raman and infrared", "gruneisen_parameter": 1.43, "slope_cm-1_per_GPa": 4.2, "kinetic_energy_and_motion": "Ca 43%, O 42%"}, {"frequency_cm-1": 272, "symmetry": "B2", "allowed_in": "Raman and infrared", "gruneisen_parameter": 1.53, "slope_cm-1_per_GPa": 4.6, "kinetic_energy_and_motion": "Ca 45%, O 44%"}, {"frequency_cm-1": 273, "symmetry": "A1", "allowed_in": "Raman and infrared", "gruneisen_parameter": 1.95, "slope_cm-1_per_GPa": 5.8, "kinetic_energy_and_motion": "Ca 57%, O 33%"}, {"frequency_cm-1": 278, "symmetry": "B1", "allowed_in": "Raman and infrared", "gruneisen_parameter": 1.58, "slope_cm-1_per_GPa": 4.8, "kinetic_energy_and_motion": "O 64%, Ca 29%"}, {"frequency_cm-1": 278, "symmetry": "A1", "allowed_in": "Raman and infrared", "gruneisen_parameter": 1.22, "slope_cm-1_per_GPa": 3.7, "kinetic_energy_and_motion": "O 48%, Ca 37%"}, {"frequency_cm-1": 282, "symmetry": "A2", "allowed_in": "Raman", "gruneisen_parameter": 1.7, "slope_cm-1_per_GPa": 5.3, "kinetic_energy_and_motion": "O 55%, Ca 38%"}, {"frequency_cm-1": 283, "symmetry": "B2", "allowed_in": "Raman and infrared", "gruneisen_parameter": 1.47, "slope_cm-1_per_GPa": 4.6, "kinetic_energy_and_motion": "O 64%, Ca 31%"}, {"frequency_cm-1": 284, "symmetry": "B1", "allowed_in": "Raman and infrared", "gruneisen_parameter": 2.16, "slope_cm-1_per_GPa": 6.7, "kinetic_energy_and_motion": "O 61%, Ca 33%"}, {"frequency_cm-1": 298, "symmetry": "A2", "allowed_in": "Raman", "gruneisen_parameter": 1.27, "slope_cm-1_per_GPa": 4.1, "kinetic_energy_and_motion": "O 67%, Ca 26%"}, {"frequency_cm-1": 298, "symmetry": "A1", "allowed_in": "Raman and infrared", "gruneisen_parameter": 1.42, "slope_cm-1_per_GPa": 4.7, "kinetic_energy_and_motion": "O 75%, Ca 20%"}, {"frequency_cm-1": 299, "symmetry": "B2", "allowed_in": "Raman and infrared", "gruneisen_parameter": 1.8, "slope_cm-1_per_GPa": 5.9, "kinetic_energy_and_motion": "Ca 47%, O 43%"}, {"frequency_cm-1": 301, "symmetry": "B2", "allowed_in": "Raman and infrared", "gruneisen_parameter": 1.24, "slope_cm-1_per_GPa": 4.1, "kinetic_energy_and_motion": "O 58%, Ca 33%"}, {"frequency_cm-1": 306, "symmetry": "B1", "allowed_in": "Raman and infrared", "gruneisen_parameter": 1.42, "slope_cm-1_per_GPa": 4.8, "kinetic_energy_and_motion": "O 62%, Ca 34%"}, {"frequency_cm-1": 318, "symmetry": "A1", "allowed_in": "Raman and infrared", "gruneisen_parameter": 1.46, "slope_cm-1_per_GPa": 5.1, "kinetic_energy_and_motion": "O 67%, Ca 29%"}, {"frequency_cm-1": 318, "symmetry": "B2", "allowed_in": "Raman and infrared", "gruneisen_parameter": 1.14, "slope_cm-1_per_GPa": 4.0, "kinetic_energy_and_motion": "O 75%, Ca 18%"}, {"frequency_cm-1": 321, "symmetry": "A2", "allowed_in": "Raman", "gruneisen_parameter": 1.52, "slope_cm-1_per_GPa": 5.3, "kinetic_energy_and_motion": "O 62%, Ca 29%"}, {"frequency_cm-1": 330, "symmetry": "A2", "allowed_in": "Raman", "gruneisen_parameter": 1.46, "slope_cm-1_per_GPa": 5.3, "kinetic_energy_and_motion": "O 73%, Ca 22%"}, {"frequency_cm-1": 332, "symmetry": "B1", "allowed_in": "Raman and infrared", "gruneisen_parameter": 0.94, "slope_cm-1_per_GPa": 3.4, "kinetic_energy_and_motion": "O 78%; bends Si₃O₁₀ groups"}, {"frequency_cm-1": 337, "symmetry": "B1", "allowed_in": "Raman and infrared", "gruneisen_parameter": 0.91, "slope_cm-1_per_GPa": 3.4, "kinetic_energy_and_motion": "O 57%, Ca 21%, Si 21%"}, {"frequency_cm-1": 341, "symmetry": "A1", "allowed_in": "Raman and infrared", "gruneisen_parameter": 1.01, "slope_cm-1_per_GPa": 3.8, "kinetic_energy_and_motion": "O 79%, Ca 15%; bends Si₃O₁₀ groups"}, {"frequency_cm-1": 345, "symmetry": "B2", "allowed_in": "Raman and infrared", "gruneisen_parameter": 0.67, "slope_cm-1_per_GPa": 2.5, "kinetic_energy_and_motion": "O 60%, Si 26%; bends Si₃O₁₀ groups"}, {"frequency_cm-1": 350, "symmetry": "A1", "allowed_in": "Raman and infrared", "gruneisen_parameter": 1.29, "slope_cm-1_per_GPa": 5.0, "kinetic_energy_and_motion": "Ca 45%, O 40%, Si 15%"}, {"frequency_cm-1": 352, "symmetry": "B1", "allowed_in": "Raman and infrared", "gruneisen_parameter": 1.22, "slope_cm-1_per_GPa": 4.7, "kinetic_energy_and_motion": "O 67%, Ca 28%; bends Si₃O₁₀ groups"}, {"frequency_cm-1": 356, "symmetry": "A2", "allowed_in": "Raman", "gruneisen_parameter": 1.06, "slope_cm-1_per_GPa": 4.1, "kinetic_energy_and_motion": "O 64%, Ca 31%"}, {"frequency_cm-1": 361, "symmetry": "B2", "allowed_in": "Raman and infrared", "gruneisen_parameter": 1.19, "slope_cm-1_per_GPa": 4.7, "kinetic_energy_and_motion": "O 53%, Ca 39%"}, {"frequency_cm-1": 362, "symmetry": "A1", "allowed_in": "Raman and infrared", "gruneisen_parameter": 1.21, "slope_cm-1_per_GPa": 4.8, "kinetic_energy_and_motion": "O 70%, Ca 21%; bends Si₃O₁₀ groups"}, {"frequency_cm-1": 374, "symmetry": "A2", "allowed_in": "Raman", "gruneisen_parameter": 1.05, "slope_cm-1_per_GPa": 4.3, "kinetic_energy_and_motion": "O 71%; bends Si₃O₁₀ groups"}, {"frequency_cm-1": 389, "symmetry": "B2", "allowed_in": "Raman and infrared", "gruneisen_parameter": 1.39, "slope_cm-1_per_GPa": 5.9, "kinetic_energy_and_motion": "O 69%, Ca 26%"}, {"frequency_cm-1": 391, "symmetry": "B1", "allowed_in": "Raman and infrared", "gruneisen_parameter": 1.65, "slope_cm-1_per_GPa": 7.1, "kinetic_energy_and_motion": "O 80%, Ca 17%; bends Si₃O₁₀ groups"}, {"frequency_cm-1": 396, "symmetry": "B2", "allowed_in": "Raman and infrared", "gruneisen_parameter": 0.93, "slope_cm-1_per_GPa": 4.0, "kinetic_energy_and_motion": "O 84%; bends Si₃O₁₀ groups"}, {"frequency_cm-1": 398, "symmetry": "B1", "allowed_in": "Raman and infrared", "gruneisen_parameter": 1.08, "slope_cm-1_per_GPa": 4.7, "kinetic_energy_and_motion": "O 89%; bends Si₃O₁₀ groups"}, {"frequency_cm-1": 399, "symmetry": "A1", "allowed_in": "Raman and infrared", "gruneisen_parameter": 0.89, "slope_cm-1_per_GPa": 3.9, "kinetic_energy_and_motion": "O 90%"}, {"frequency_cm-1": 412, "symmetry": "A2", "allowed_in": "Raman", "gruneisen_parameter": 0.85, "slope_cm-1_per_GPa": 3.9, "kinetic_energy_and_motion": "O 95%; bends SiO₄ groups"}, {"frequency_cm-1": 413, "symmetry": "B2", "allowed_in": "Raman and infrared", "gruneisen_parameter": 1.13, "slope_cm-1_per_GPa": 5.1, "kinetic_energy_and_motion": "O 91%; bends SiO₄ groups"}, {"frequency_cm-1": 421, "symmetry": "B1", "allowed_in": "Raman and infrared", "gruneisen_parameter": 1.03, "slope_cm-1_per_GPa": 4.8, "kinetic_energy_and_motion": "O 91%; bends SiO₄ groups"}, {"frequency_cm-1": 423, "symmetry": "A2", "allowed_in": "Raman", "gruneisen_parameter": 0.8, "slope_cm-1_per_GPa": 3.7, "kinetic_energy_and_motion": "O 84%; bends Si₃O₁₀ groups"}, {"frequency_cm-1": 430, "symmetry": "B1", "allowed_in": "Raman and infrared", "gruneisen_parameter": 0.3, "slope_cm-1_per_GPa": 1.4, "kinetic_energy_and_motion": "O 70%, Si 23%; bends Si₃O₁₀ groups"}, {"frequency_cm-1": 430, "symmetry": "A1", "allowed_in": "Raman and infrared", "gruneisen_parameter": 0.78, "slope_cm-1_per_GPa": 3.7, "kinetic_energy_and_motion": "O 90%; bends Si₃O₁₀ groups"}, {"frequency_cm-1": 435, "symmetry": "B2", "allowed_in": "Raman and infrared", "gruneisen_parameter": 0.25, "slope_cm-1_per_GPa": 1.2, "kinetic_energy_and_motion": "O 70%, Si 25%; bends Si₃O₁₀ groups"}, {"frequency_cm-1": 470, "symmetry": "B1", "allowed_in": "Raman and infrared", "gruneisen_parameter": 0.22, "slope_cm-1_per_GPa": 1.1, "kinetic_energy_and_motion": "O 63%, Si 36%; bends Si₃O₁₀ groups"}, {"frequency_cm-1": 476, "symmetry": "A2", "allowed_in": "Raman", "gruneisen_parameter": 0.61, "slope_cm-1_per_GPa": 3.2, "kinetic_energy_and_motion": "O 79%, Si 17%; bends Si₃O₁₀ groups"}, {"frequency_cm-1": 478, "symmetry": "B2", "allowed_in": "Raman and infrared", "gruneisen_parameter": 0.27, "slope_cm-1_per_GPa": 1.4, "kinetic_energy_and_motion": "O 64%, Si 34%; bends Si₃O₁₀ groups"}, {"frequency_cm-1": 480, "symmetry": "A1", "allowed_in": "Raman and infrared", "gruneisen_parameter": 0.76, "slope_cm-1_per_GPa": 4.0, "kinetic_energy_and_motion": "O 87%; bends Si₃O₁₀ groups"}, {"frequency_cm-1": 495, "symmetry": "A2", "allowed_in": "Raman", "gruneisen_parameter": 0.37, "slope_cm-1_per_GPa": 2.0, "kinetic_energy_and_motion": "O 70%, Si 26%"}, {"frequency_cm-1": 507, "symmetry": "B1", "allowed_in": "Raman and infrared", "gruneisen_parameter": 0.49, "slope_cm-1_per_GPa": 2.7, "kinetic_energy_and_motion": "O 76%, Si 23%; bends Si₃O₁₀ groups"}, {"frequency_cm-1": 507, "symmetry": "A1", "allowed_in": "Raman and infrared", "gruneisen_parameter": 0.34, "slope_cm-1_per_GPa": 1.9, "kinetic_energy_and_motion": "O 76%, Si 23%; bends Si₃O₁₀ groups"}, {"frequency_cm-1": 510, "symmetry": "B2", "allowed_in": "Raman and infrared", "gruneisen_parameter": 0.54, "slope_cm-1_per_GPa": 3.0, "kinetic_energy_and_motion": "O 81%, Si 18%; bends Si₃O₁₀ groups"}, {"frequency_cm-1": 520, "symmetry": "A2", "allowed_in": "Raman", "gruneisen_parameter": 0.67, "slope_cm-1_per_GPa": 3.9, "kinetic_energy_and_motion": "O 87%; bends Si₃O₁₀ groups"}, {"frequency_cm-1": 525, "symmetry": "A1", "allowed_in": "Raman and infrared", "gruneisen_parameter": 0.46, "slope_cm-1_per_GPa": 2.7, "kinetic_energy_and_motion": "O 78%, Si 19%; bends SiO₄ groups"}, {"frequency_cm-1": 528, "symmetry": "B2", "allowed_in": "Raman and infrared", "gruneisen_parameter": 0.42, "slope_cm-1_per_GPa": 2.4, "kinetic_energy_and_motion": "O 80%, Si 17%; bends SiO₄ groups"}, {"frequency_cm-1": 534, "symmetry": "B1", "allowed_in": "Raman and infrared", "gruneisen_parameter": 0.4, "slope_cm-1_per_GPa": 2.4, "kinetic_energy_and_motion": "O 81%, Si 16%"}, {"frequency_cm-1": 543, "symmetry": "A1", "allowed_in": "Raman and infrared", "gruneisen_parameter": 0.51, "slope_cm-1_per_GPa": 3.0, "kinetic_energy_and_motion": "O 84%; bends Si₃O₁₀ groups"}, {"frequency_cm-1": 546, "symmetry": "A2", "allowed_in": "Raman", "gruneisen_parameter": 0.37, "slope_cm-1_per_GPa": 2.2, "kinetic_energy_and_motion": "O 80%, Si 16%"}, {"frequency_cm-1": 560, "symmetry": "B1", "allowed_in": "Raman and infrared", "gruneisen_parameter": 0.3, "slope_cm-1_per_GPa": 1.9, "kinetic_energy_and_motion": "O 75%, Si 23%; bends Si₃O₁₀ groups"}, {"frequency_cm-1": 562, "symmetry": "A1", "allowed_in": "Raman and infrared", "gruneisen_parameter": 0.58, "slope_cm-1_per_GPa": 3.6, "kinetic_energy_and_motion": "O 75%, Si 22%; bends SiO₄ groups"}, {"frequency_cm-1": 563, "symmetry": "B2", "allowed_in": "Raman and infrared", "gruneisen_parameter": 0.5, "slope_cm-1_per_GPa": 3.1, "kinetic_energy_and_motion": "O 79%, Si 19%"}, {"frequency_cm-1": 569, "symmetry": "B2", "allowed_in": "Raman and infrared", "gruneisen_parameter": 0.46, "slope_cm-1_per_GPa": 2.8, "kinetic_energy_and_motion": "O 75%, Si 22%"}, {"frequency_cm-1": 576, "symmetry": "A1", "allowed_in": "Raman and infrared", "gruneisen_parameter": 0.55, "slope_cm-1_per_GPa": 3.5, "kinetic_energy_and_motion": "O 78%, Si 20%; bends Si₃O₁₀ groups"}, {"frequency_cm-1": 586, "symmetry": "A2", "allowed_in": "Raman", "gruneisen_parameter": 0.64, "slope_cm-1_per_GPa": 4.1, "kinetic_energy_and_motion": "O 83%; bends Si₃O₁₀ groups"}, {"frequency_cm-1": 666, "symmetry": "A1", "allowed_in": "Raman and infrared", "gruneisen_parameter": 0.48, "slope_cm-1_per_GPa": 3.5, "kinetic_energy_and_motion": "O 60%, Si 39%; stretches Si–O symmetrically"}, {"frequency_cm-1": 676, "symmetry": "A2", "allowed_in": "Raman", "gruneisen_parameter": 0.5, "slope_cm-1_per_GPa": 3.7, "kinetic_energy_and_motion": "O 63%, Si 36%; stretches Si–O symmetrically"}, {"frequency_cm-1": 706, "symmetry": "B1", "allowed_in": "Raman and infrared", "gruneisen_parameter": 0.41, "slope_cm-1_per_GPa": 3.1, "kinetic_energy_and_motion": "O 52%, Si 47%; stretches Si–O"}, {"frequency_cm-1": 708, "symmetry": "B2", "allowed_in": "Raman and infrared", "gruneisen_parameter": 0.43, "slope_cm-1_per_GPa": 3.3, "kinetic_energy_and_motion": "O 52%, Si 47%; stretches Si–O"}, {"frequency_cm-1": 821, "symmetry": "A1", "allowed_in": "Raman and infrared", "gruneisen_parameter": 0.48, "slope_cm-1_per_GPa": 4.3, "kinetic_energy_and_motion": "O 93%; stretches Si–O"}, {"frequency_cm-1": 821, "symmetry": "B2", "allowed_in": "Raman and infrared", "gruneisen_parameter": 0.44, "slope_cm-1_per_GPa": 4.0, "kinetic_energy_and_motion": "O 82%, Si 18%; stretches Si–O"}, {"frequency_cm-1": 826, "symmetry": "B1", "allowed_in": "Raman and infrared", "gruneisen_parameter": 0.44, "slope_cm-1_per_GPa": 4.0, "kinetic_energy_and_motion": "O 79%, Si 21%; stretches Si–O"}, {"frequency_cm-1": 830, "symmetry": "B2", "allowed_in": "Raman and infrared", "gruneisen_parameter": 0.49, "slope_cm-1_per_GPa": 4.5, "kinetic_energy_and_motion": "O 92%; stretches Si–O"}, {"frequency_cm-1": 849, "symmetry": "A2", "allowed_in": "Raman", "gruneisen_parameter": 0.45, "slope_cm-1_per_GPa": 4.2, "kinetic_energy_and_motion": "O 84%, Si 16%; stretches Si–O"}, {"frequency_cm-1": 851, "symmetry": "A1", "allowed_in": "Raman and infrared", "gruneisen_parameter": 0.46, "slope_cm-1_per_GPa": 4.3, "kinetic_energy_and_motion": "O 81%, Si 19%; stretches Si–O"}, {"frequency_cm-1": 864, "symmetry": "A1", "allowed_in": "Raman and infrared", "gruneisen_parameter": 0.53, "slope_cm-1_per_GPa": 5.0, "kinetic_energy_and_motion": "O 68%, Si 32%; stretches Si–O"}, {"frequency_cm-1": 880, "symmetry": "B2", "allowed_in": "Raman and infrared", "gruneisen_parameter": 0.5, "slope_cm-1_per_GPa": 4.9, "kinetic_energy_and_motion": "O 59%, Si 41%; stretches Si–O antisymmetrically"}, {"frequency_cm-1": 884, "symmetry": "A2", "allowed_in": "Raman", "gruneisen_parameter": 0.55, "slope_cm-1_per_GPa": 5.3, "kinetic_energy_and_motion": "O 57%, Si 43%; stretches Si–O antisymmetrically"}, {"frequency_cm-1": 888, "symmetry": "B1", "allowed_in": "Raman and infrared", "gruneisen_parameter": 0.44, "slope_cm-1_per_GPa": 4.3, "kinetic_energy_and_motion": "O 69%, Si 31%; stretches Si–O antisymmetrically"}, {"frequency_cm-1": 896, "symmetry": "B2", "allowed_in": "Raman and infrared", "gruneisen_parameter": 0.35, "slope_cm-1_per_GPa": 3.4, "kinetic_energy_and_motion": "O 79%, Si 20%; stretches Si–O antisymmetrically"}, {"frequency_cm-1": 898, "symmetry": "A1", "allowed_in": "Raman and infrared", "gruneisen_parameter": 0.31, "slope_cm-1_per_GPa": 3.1, "kinetic_energy_and_motion": "O 85%; stretches Si–O"}, {"frequency_cm-1": 904, "symmetry": "A2", "allowed_in": "Raman", "gruneisen_parameter": 0.33, "slope_cm-1_per_GPa": 3.3, "kinetic_energy_and_motion": "O 86%; stretches Si–O"}, {"frequency_cm-1": 914, "symmetry": "B1", "allowed_in": "Raman and infrared", "gruneisen_parameter": 0.41, "slope_cm-1_per_GPa": 4.1, "kinetic_energy_and_motion": "O 66%, Si 33%; stretches Si–O antisymmetrically"}, {"frequency_cm-1": 921, "symmetry": "B1", "allowed_in": "Raman and infrared", "gruneisen_parameter": 0.52, "slope_cm-1_per_GPa": 5.2, "kinetic_energy_and_motion": "O 57%, Si 42%; stretches Si–O antisymmetrically"}, {"frequency_cm-1": 928, "symmetry": "A1", "allowed_in": "Raman and infrared", "gruneisen_parameter": 0.56, "slope_cm-1_per_GPa": 5.7, "kinetic_energy_and_motion": "O 54%, Si 46%; stretches Si–O antisymmetrically"}, {"frequency_cm-1": 931, "symmetry": "B2", "allowed_in": "Raman and infrared", "gruneisen_parameter": 0.56, "slope_cm-1_per_GPa": 5.7, "kinetic_energy_and_motion": "O 54%, Si 46%; stretches Si–O antisymmetrically"}, {"frequency_cm-1": 944, "symmetry": "A1", "allowed_in": "Raman and infrared", "gruneisen_parameter": 0.51, "slope_cm-1_per_GPa": 5.3, "kinetic_energy_and_motion": "O 59%, Si 41%; stretches Si–O antisymmetrically"}, {"frequency_cm-1": 947, "symmetry": "A2", "allowed_in": "Raman", "gruneisen_parameter": 0.46, "slope_cm-1_per_GPa": 4.7, "kinetic_energy_and_motion": "O 61%, Si 39%; stretches Si–O antisymmetrically"}, {"frequency_cm-1": 955, "symmetry": "B2", "allowed_in": "Raman and infrared", "gruneisen_parameter": 0.48, "slope_cm-1_per_GPa": 5.0, "kinetic_energy_and_motion": "O 56%, Si 44%; stretches Si–O antisymmetrically"}, {"frequency_cm-1": 973, "symmetry": "A1", "allowed_in": "Raman and infrared", "gruneisen_parameter": 0.48, "slope_cm-1_per_GPa": 5.2, "kinetic_energy_and_motion": "O 55%, Si 45%; stretches Si–O antisymmetrically"}, {"frequency_cm-1": 973, "symmetry": "B1", "allowed_in": "Raman and infrared", "gruneisen_parameter": 0.51, "slope_cm-1_per_GPa": 5.4, "kinetic_energy_and_motion": "O 53%, Si 47%; stretches Si–O antisymmetrically"}, {"frequency_cm-1": 979, "symmetry": "B2", "allowed_in": "Raman and infrared", "gruneisen_parameter": 0.51, "slope_cm-1_per_GPa": 5.5, "kinetic_energy_and_motion": "O 55%, Si 45%; stretches Si–O antisymmetrically"}, {"frequency_cm-1": 993, "symmetry": "A2", "allowed_in": "Raman", "gruneisen_parameter": 0.52, "slope_cm-1_per_GPa": 5.7, "kinetic_energy_and_motion": "O 54%, Si 45%; stretches Si–O antisymmetrically"}, {"frequency_cm-1": 995, "symmetry": "A1", "allowed_in": "Raman and infrared", "gruneisen_parameter": 0.43, "slope_cm-1_per_GPa": 4.7, "kinetic_energy_and_motion": "O 62%, Si 38%; stretches Si–O"}, {"frequency_cm-1": 1015, "symmetry": "A2", "allowed_in": "Raman", "gruneisen_parameter": 0.41, "slope_cm-1_per_GPa": 4.6, "kinetic_energy_and_motion": "O 60%, Si 40%; stretches Si–O"}, {"frequency_cm-1": 1041, "symmetry": "B2", "allowed_in": "Raman and infrared", "gruneisen_parameter": 0.47, "slope_cm-1_per_GPa": 5.3, "kinetic_energy_and_motion": "O 56%, Si 44%; stretches Si–O antisymmetrically"}, {"frequency_cm-1": 1046, "symmetry": "B1", "allowed_in": "Raman and infrared", "gruneisen_parameter": 0.46, "slope_cm-1_per_GPa": 5.3, "kinetic_energy_and_motion": "O 56%, Si 44%; stretches Si–O antisymmetrically"}], "bulk_modulus_GPa": 91, "percent_change_of_axes_for_1_percent_of_volume": {"a": 0.41, "b": 0.27, "c": 0.32}}, "ground_state": {"method": "r²SCAN", "program": "dft", "energy_above_hull_meV_per_atom": 1, "magnetic_order": "none"}, "notes_on_the_results": {"notes": ["A separate calculation of its harmonic spectrum, by frozen waves, found no imaginary mode at its own wavevectors."]}, "run_times": {"this_property": ["r²SCAN relaxation in a fixed cell, 6 runs (48 atoms, 64 k-points): from 40 s (1 step) to 95 s (6 steps) on 16 vCPUs (AMD EPYC), summing to 7.0 min.", "r²SCAN DFPT Γ-point phonons with their ground state, 3 runs (48 atoms, 24 k-points): 3.5 to 4.4 min each on 16 vCPUs (AMD EPYC), summing to 11 min.", "Together these used 4.9 vCPU-hours."]}}